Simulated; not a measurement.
{"formula": "Ac2MgRhO6", "space_group": "P2_1/c", "property": "relaxed structure and formation energy", "method": {"name": "r²SCAN", "program": "dft", "known_error": "On oxides and halides in our tests, it missed measured formation enthalpies by 0.07 eV per atom and volumes by 1% on average."}, "notes": ["A learned potential took the relaxation's first steps, and DFT finished it. No distortion of lower symmetry was looked for, except any that an order of spins or orbitals brings, so the crystal may be unstable against one.", "The values with spin–orbit coupling rest on a further run, with no atom moved and the spins started along c. All the others leave it out.", "The hull is built from a list of measured and predicted phases of these elements, in the same method. Most of those were relaxed by a learned potential and then loosely by DFT, which in a few left the potential's cell as it was.", "In our tests the cohesive energies of 22 transition metals missed by 0.4 eV per atom on average, and a compound carries its elements' errors in proportion.", "A label such as O1 counts that element's sites, in the structure's order.", "The formation energy is relative to hcp Mg, fcc Rh, fcc Ac and O₂ molecules.", "Our list of phases has no other structure of this formula, so none was compared.", "Actinium has no stable isotope, so this crystal is radioactive.", "Without a U, r²SCAN can turn an insulating oxide or halide with moments into a metal.", "The magnetic orders were compared without spin–orbit coupling, which is strong on Rh, and can change which is lowest.", "r²SCAN can give a metal moments that are too large, or that the real one lacks, and can choose the wrong order."], "caution": "Some of these results are doubtful; see the notes after them.", "values": {"formation_energy_eV_per_atom": -2.794, "energy_above_hull_meV_per_atom": 0, "cohesive_energy_eV_per_atom": 5.92, "band_gap_eV": 0.0, "states_at_fermi_level_per_eV_per_atom": 0.17, "unenhanced_sommerfeld_coefficient_mJ_per_K2_per_mol_of_atoms": 0.4, "density_g_per_cm3": 8.82, "volume_Å3_per_atom": 12.76, "magnetic_order": "ferromagnetic", "kind_of_order_is_decided_in_this_method": true, "net_moment_μB_per_formula_unit": 1.0, "formation_energy_with_spin_orbit_eV_per_atom": -2.791, "band_gap_with_spin_orbit_eV": 0.0, "states_at_fermi_level_with_spin_orbit_per_eV_per_atom": 0.18, "dimensions_of_bonding": 3, "is_polar": false, "nearest_neighbours_Å": {"Rh–O": 1.97, "Mg–O": 2.03, "Ac–O": 2.56}, "neighbours": {"Mg": "6 O (4 at 2.03 and 2 at 2.06 Å) [MgO₆ octahedron]", "Rh": "6 O (2 at 1.97, 2 at 1.98 and 2 at 2.02 Å) [RhO₆ octahedron]", "Ac": "12 O at 2.56 to 3.16 Å [AcO₁₂ cuboctahedron]", "O1": "1 Rh at 1.97 Å, 1 Mg at 2.03 Å and 4 Ac at 2.56 to 3.16 Å", "O2": "1 Rh at 2.02 Å, 1 Mg at 2.03 Å and 4 Ac at 2.61 to 3.07 Å", "O3": "1 Rh at 1.98 Å, 1 Mg at 2.06 Å and 4 Ac at 2.63 to 3.05 Å"}, "shortest_distances_of_other_pairs_Å": {"Mg–Ac": 3.42, "Rh–Ac": 3.42, "Mg–Rh": 3.96, "Ac–Ac": 3.96}, "lowest_mixture_of_other_formulas": [{"formula": "Ac5Rh2O12", "space_group": "C2/m", "share_of_atoms": 0.633, "formation_energy_eV_per_atom": -2.742, "structure_is_from": "Alexandria"}, {"formula": "MgO", "space_group": "Fm-3m", "share_of_atoms": 0.2, "formation_energy_eV_per_atom": -2.973, "structure_is_from": "the Materials Project"}, {"formula": "AcRhO3", "space_group": "Pnma", "share_of_atoms": 0.167, "formation_energy_eV_per_atom": -2.356, "structure_is_by_analogy": true}], "energy_above_that_mixture_meV_per_atom": -70}, "structure": {"cell": {"a": 5.72, "b": 5.638, "c": 9.767, "beta": 125.91}, "sites": [["Mg", "2a", 0, 0, 0], ["Rh", "2d", 0.5, 0, 0.5], ["Ac", "4e", 0.253, 0.0059, 0.75], ["O", "4e", 0.1976, 0.0009, 0.2538], ["O", "4e", 0.2753, 0.7419, 0.0324], ["O", "4e", 0.2907, 0.2479, 0.0292]], "relaxed_in": "r²SCAN", "before_relaxation": {"source": "a calculated one from the Alexandria database", "space_group": "P2_1/c", "cell": {"a": 5.739, "b": 5.695, "c": 9.891, "beta": 125.39}, "sites": [["Mg", "2a", 0, 0, 0], ["Rh", "2d", 0.5, 0, 0.5], ["Ac", "4e", 0.2544, 0.0242, 0.75], ["O", "4e", 0.1877, 0.0088, 0.2525], ["O", "4e", 0.2622, 0.7216, 0.035], ["O", "4e", 0.314, 0.2263, 0.0351]]}}, "notes_on_the_results": {"notes": ["The states at the Fermi level are averaged over about 0.1 eV. Its bands overlap so little that this average may be what gives it most of them, so they and the Sommerfeld coefficient are only rough.", "Through its 6 O, Mg shares faces with 8 Ac, and corners with 6 Rh. Through its 6 O, Rh shares faces with 8 Ac, and corners with 6 Mg. Through its 12 O, Ac shares faces with 4 Mg, 4 Rh and 6 Ac, and corners with 12 Ac.", "It has no gap, as the valence and conduction bands overlap, by at least 0.08 eV.", "With spin–orbit coupling it has no gap, as the valence and conduction bands, of both spins together, overlap by at least 0.09 eV. Without it there is none, as they overlap by at least 0.08 eV. The two overlaps come from different k-points, so a change in them needn't all be the coupling's."]}, "run_times": {"relaxation_and_ground_state": ["The learned potential PET-MAD, first guess at the structure, which DFT may not use (20 atoms): 14 s on 4 vCPUs (AMD EPYC).", "r²SCAN single point, 2 runs (20 atoms): 44 s (72 k-points, light settings) and 73 s (36 k-points, spin-polarised) on 4 vCPUs.", "r²SCAN single point, 13 runs (spin-polarised, light settings): from 17 s (20 atoms, 72 k-points) to 4.1 min (80 atoms, 25 k-points) on 16 vCPUs (Intel Xeon), summing to 16 min.", "r²SCAN relaxation, 9 runs: from 4.0 min (20 atoms, 350 k-points, spin-polarised, 2 steps) to 96 min (40 atoms, 80 k-points, spin-polarised, 31 steps) on 16 vCPUs (Intel Xeon), summing to 3.2 h.", "r²SCAN single point with band energies, 3 runs (20 atoms, 400 k-points, spin-polarised): from 2.2 min (bands at 1 k-point) to 4.0 min (bands at 11 k-points) on 16 vCPUs (Intel Xeon), summing to 9.8 min.", "r²SCAN single point with density of states (20 atoms, 80 k-points, 640-point k-mesh for the density of states, spin-polarised): 2.3 min on 16 vCPUs (Intel Xeon).", "r²SCAN+SOC single point with density of states (20 atoms, 80 k-points, 640-point k-mesh for the density of states): 13 min on 16 vCPUs (Intel Xeon).", "r²SCAN+SOC single point with band energies (20 atoms, 80 k-points, bands at 16 k-points): 6.3 min on 16 vCPUs (Intel Xeon).", "Together these used 64 vCPU-hours."]}}